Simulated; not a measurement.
{"material": "amorphous Al₀.₇Y₀.₃O₁.₅ on 3C-SiC", "family": "amorphous insulators on silicon, germanium and other cubic channels", "design": {"channel": "3C-SiC", "host": "Al", "guest": "Y", "share": 0.3, "nitrogen": 0}, "what": "one cell of amorphous Al₀.₇Y₀.₃O₁.₅", "formula": "Al32Y14O69", "method": "Quenched from the melt with the learned potential PET-MAD, which also gave the vibrations, and relaxed with its cell in r²SCAN (our DFT code). The gap with vibrations is from one snapshot, so its difference from the gap at rest is noisy. A gap is at Γ. It passes over one filled level for every 20 anions, and up to as many empty ones that are spread over fewer than ten atoms. Our DFT code is version 0.2.0, and VASP is version 6.6.1, in our patched build r10. PET-MAD gives forces in two ways, as the gradient of its energy and by a quicker direct prediction, which needn't agree with it. This cell was quenched with the gradient, and the glasses in the method's own check against measurements with the direct forces. The optical permittivity is from r²SCAN in VASP.", "check_against_measurements": {"summary": "This method failed its check, against internal photoemission from one group on 12 channels and photoemission from seven groups on silicon. Between channels, a change in the insulator's conduction edge over the channel's valence edge was 0.68 eV off (root mean square), where 0.5 was allowed and predicting no change gives 0.70. A change of insulator was 0.69 eV off for electrons, against 0.64, and 0.87 for holes, against 0.92. Without silica, both were about twice as far off as predicting no change. Against internal photoemission, the conduction edges of insulators other than silica lay 0.5 eV too low on silicon, on average, and 0.5 eV too high on germanium. Barriers for holes were 0.7 eV too high on average, and Al₂O₃'s and HfO₂'s on silicon 0.9 to 2.3 eV too high. Nine of the alloy channels weren't compared, SiGe among them. The channel's gap, which the barrier for electrons subtracts, is unchecked, as are the density, the permittivity and the bonds.", "properties": {}}, "caveats": ["By our own rule, a cell is partly crystallised if its cations' strongest Bragg peak is over half a perfect crystal's. Glassy ones have 0.15 to 0.4 of it, and some lie between.", "The hybrid's gaps of these glasses can miss those of real films by about 2 eV either way. Silica's is 9.9 eV against a measured 8.9 (Afanas'ev and Stesmans, 2000)."], "quench_ps": 13.8, "partly_crystallised": false, "density_g_cm3": 3.643, "optical_permittivity_zz": 3.007, "gap_ev": {"r2scan": 4.376, "hse06": 5.41, "dielectric_dependent_pbe0": 6.941, "dielectric_dependent_pbe0_with_vibrations": 6.583}, "cations": {"Al": {"anions_around": 4.438, "median_bond_angstrom": 1.798}, "Y": {"anions_around": 6.643, "median_bond_angstrom": 2.343}}, "largest_force_left_ev_angstrom": 0.044, "structure_from_learned_potential": {"lattice_angstrom": [[11.372, 0.0, 0.0], [0.0, 11.372, 0.0], [0.0, 0.0, 11.372]], "sites_fractional": [["Y", 0.6593, 0.2124, 0.6026], ["Al", 0.7391, 0.5246, 0.2668], ["Al", 0.8057, 0.4974, 0.026], ["Al", 0.9802, 0.2634, 0.563], ["Al", 0.4787, 0.2683, 0.9159], ["O", 0.4967, 0.2759, 0.6579], ["O", 0.6587, 0.7803, 0.5867], ["O", 0.1587, 0.5939, 0.1653], ["Al", 0.9313, 0.2037, 0.8194], ["Y", 0.4758, 0.4805, 0.6887], ["O", 0.1374, 0.8413, 0.9794], ["O", 0.3676, 0.2573, 0.4331], ["Al", 0.3464, 0.6349, 0.4839], ["O", 0.8787, 0.9486, 0.6525], ["O", 0.8067, 0.5844, 0.8922], ["O", 0.4284, 0.2654, 0.0719], ["O", 0.4193, 0.7713, 0.4557], ["O", 0.2675, 0.0842, 0.1538], ["O", 0.3525, 0.6282, 0.6437], ["Al", 0.9519, 0.881, 0.2725], ["O", 0.8219, 0.3939, 0.276], ["Al", 0.0555, 0.7569, 0.8719], ["Al", 0.3127, 0.6757, 0.1876], ["Al", 0.0478, 0.0906, 0.3498], ["O", 0.0845, 0.1832, 0.4806], ["O", 0.6514, 0.4691, 0.0019], ["Y", 0.5267, 0.829, 0.7497], ["O", 0.622, 0.7138, 0.9932], ["O", 0.1268, 0.9464, 0.6131], ["Al", 0.3335, 0.4084, 0.3981], ["O", 0.28, 0.1172, 0.6332], ["Al", 0.2027, 0.6802, 0.6833], ["Al", 0.6467, 0.5932, 0.9018], ["O", 0.1046, 0.3145, 0.1289], ["O", 0.6212, 0.9062, 0.1033], ["O", 0.8633, 0.0626, 0.8945], ["O", 0.4939, 0.9551, 0.5888], ["Y", 0.3054, 0.9209, 0.5255], ["O", 0.2183, 0.4855, 0.4758], ["Y", 0.2407, 0.2023, 0.0044], ["O", 0.4544, 0.7527, 0.1918], ["Al", 0.1251, 0.0958, 0.6046], ["O", 0.9154, 0.8417, 0.8971], ["Al", 0.1738, 0.4365, 0.1941], ["Al", 0.8502, 0.0411, 0.5317], ["O", 0.9393, 0.988, 0.4176], ["O", 0.3601, 0.5879, 0.0648], ["O", 0.2073, 0.0231, 0.8923], ["O", 0.0555, 0.9928, 0.2124], ["Al", 0.665, 0.969, 0.2347], ["Al", 0.2282, 0.9587, 0.2425], ["O", 0.6813, 0.9556, 0.8118], ["O", 0.9451, 0.3602, 0.8415], ["O", 0.441, 0.4198, 0.8836], ["O", 0.0599, 0.6308, 0.9594], ["O", 0.6089, 0.8815, 0.3531], ["Al", 0.6144, 0.9069, 0.5083], ["Y", 0.2665, 0.5371, 0.9006], ["O", 0.1833, 0.0066, 0.3863], ["O", 0.6999, 0.0386, 0.5065], ["O", 0.6419, 0.3178, 0.4462], ["O", 0.4461, 0.4967, 0.4663], ["O", 0.3839, 0.9625, 0.3084], ["O", 0.3457, 0.9169, 0.7495], ["O", 0.0574, 0.4441, 0.3001], ["Y", 0.9456, 0.5383, 0.746], ["O", 0.9851, 0.7638, 0.3703], ["O", 0.9133, 0.3962, 0.0689], ["Al", 0.8367, 0.9332, 0.7989], ["Al", 0.3628, 0.2455, 0.5902], ["Al", 0.7234, 0.6396, 0.5538], ["O", 0.0196, 0.1734, 0.691], ["O", 0.8687, 0.644, 0.6021], ["O", 0.8492, 0.1999, 0.5156], ["O", 0.5915, 0.4663, 0.2673], ["O", 0.1874, 0.7251, 0.5301], ["O", 0.3008, 0.6251, 0.3328], ["Al", 0.1656, 0.4358, 0.6119], ["Al", 0.9646, 0.3465, 0.2193], ["Al", 0.2765, 0.8677, 0.8913], ["Y", 0.7587, 0.2245, 0.331], ["O", 0.6413, 0.509, 0.592], ["O", 0.149, 0.5373, 0.7256], ["O", 0.4178, 0.8487, 0.9504], ["Y", 0.7889, 0.7842, 0.0684], ["O", 0.2169, 0.8054, 0.1885], ["O", 0.3157, 0.3949, 0.2446], ["O", 0.0375, 0.1857, 0.9492], ["O", 0.7932, 0.602, 0.1452], ["O", 0.9509, 0.2005, 0.2805], ["O", 0.2862, 0.3582, 0.6557], ["O", 0.7105, 0.5915, 0.4031], ["Al", 0.1002, 0.723, 0.0905], ["Al", 0.5154, 0.8052, 0.0569], ["Al", 0.0313, 0.3446, 0.9769], ["Y", 0.4191, 0.1581, 0.2522], ["O", 0.7817, 0.1957, 0.7493], ["O", 0.0132, 0.4064, 0.5943], ["O", 0.5594, 0.6327, 0.7844], ["O", 0.9714, 0.7938, 0.1361], ["O", 0.3697, 0.1788, 0.856], ["O", 0.0445, 0.7298, 0.723], ["O", 0.8126, 0.9269, 0.2173], ["Al", 0.6007, 0.4694, 0.4366], ["Al", 0.4656, 0.8321, 0.3228], ["O", 0.6093, 0.1944, 0.9186], ["O", 0.2394, 0.7271, 0.8281], ["Al", 0.7103, 0.1069, 0.859], ["Y", 0.1071, 0.6169, 0.3656], ["Al", 0.3096, 0.0638, 0.78], ["Y", 0.4853, 0.4503, 0.1081], ["Y", 0.9938, 0.8141, 0.5576], ["Y", 0.0256, 0.9994, 0.0124], ["O", 0.6157, 0.1148, 0.2533], ["O", 0.1785, 0.3828, 0.94]]}, "structure_after_r2scan": {"lattice_angstrom": [[11.467, 0.191, -0.012], [0.191, 11.146, 0.137], [-0.012, 0.137, 11.459]], "sites_fractional": [["Y", 0.6628, 0.2174, 0.6004], ["Al", 0.7319, 0.5299, 0.2654], ["Al", 0.8038, 0.5028, 0.0279], ["Al", 0.9792, 0.2646, 0.5639], ["Al", 0.4788, 0.2638, 0.9197], ["O", 0.4989, 0.2709, 0.6595], ["O", 0.6585, 0.7825, 0.5856], ["O", 0.1595, 0.5894, 0.1688], ["Al", 0.932, 0.2091, 0.8217], ["Y", 0.477, 0.4787, 0.6903], ["O", 0.1382, 0.8423, 0.9813], ["O", 0.3687, 0.2554, 0.4376], ["Al", 0.3404, 0.6319, 0.4863], ["O", 0.8828, 0.9527, 0.6509], ["O", 0.8066, 0.5917, 0.8941], ["O", 0.4248, 0.262, 0.0711], ["O", 0.4162, 0.7659, 0.4544], ["O", 0.2638, 0.083, 0.1517], ["O", 0.3472, 0.625, 0.6457], ["Al", 0.9495, 0.881, 0.2697], ["O", 0.8193, 0.3972, 0.2728], ["Al", 0.0624, 0.7582, 0.8696], ["Al", 0.3152, 0.6704, 0.1903], ["Al", 0.0484, 0.0885, 0.3523], ["O", 0.0815, 0.177, 0.4856], ["O", 0.6515, 0.4765, 0.0033], ["Y", 0.5404, 0.8324, 0.7467], ["O", 0.6208, 0.7308, 0.9769], ["O", 0.1336, 0.94, 0.6137], ["Al", 0.3343, 0.4107, 0.3978], ["O", 0.2811, 0.114, 0.6344], ["Al", 0.1987, 0.6802, 0.6809], ["Al", 0.6478, 0.6001, 0.8992], ["O", 0.1041, 0.313, 0.1282], ["O", 0.617, 0.9047, 0.1091], ["O", 0.8646, 0.0668, 0.8945], ["O", 0.4945, 0.9625, 0.5807], ["Y", 0.3093, 0.9227, 0.5221], ["O", 0.2173, 0.4799, 0.4796], ["Y", 0.2409, 0.1951, 0.9967], ["O", 0.4585, 0.7421, 0.1957], ["Al", 0.1262, 0.0928, 0.6138], ["O", 0.9205, 0.8435, 0.8965], ["Al", 0.1739, 0.4286, 0.1969], ["Al", 0.8517, 0.0436, 0.5276], ["O", 0.9401, 0.9858, 0.4171], ["O", 0.3569, 0.5847, 0.0652], ["O", 0.2089, 0.0241, 0.8814], ["O", 0.0543, 0.9907, 0.2146], ["Al", 0.6616, 0.9711, 0.2351], ["Al", 0.2284, 0.9559, 0.2414], ["O", 0.688, 0.9643, 0.8071], ["O", 0.9455, 0.3661, 0.8449], ["O", 0.4408, 0.4186, 0.8838], ["O", 0.0686, 0.6296, 0.9613], ["O", 0.6083, 0.8795, 0.3531], ["Al", 0.616, 0.913, 0.5037], ["Y", 0.2631, 0.5355, 0.9011], ["O", 0.1854, 0.0044, 0.3835], ["O", 0.7033, 0.042, 0.499], ["O", 0.6414, 0.3182, 0.4419], ["O", 0.4447, 0.4931, 0.4715], ["O", 0.3842, 0.9588, 0.3046], ["O", 0.3604, 0.9114, 0.7546], ["O", 0.0579, 0.4378, 0.3018], ["Y", 0.9454, 0.5435, 0.7451], ["O", 0.9816, 0.7603, 0.3684], ["O", 0.9137, 0.3997, 0.0703], ["Al", 0.843, 0.9385, 0.7968], ["Al", 0.3659, 0.2426, 0.5924], ["Al", 0.7223, 0.6377, 0.5508], ["O", 0.0195, 0.1739, 0.6956], ["O", 0.8666, 0.6437, 0.5973], ["O", 0.85, 0.2042, 0.5156], ["O", 0.5872, 0.4716, 0.266], ["O", 0.1836, 0.719, 0.5258], ["O", 0.3033, 0.6115, 0.334], ["Al", 0.1661, 0.4317, 0.6166], ["Al", 0.9636, 0.3473, 0.2199], ["Al", 0.2754, 0.8678, 0.892], ["Y", 0.7563, 0.224, 0.3271], ["O", 0.6416, 0.5058, 0.59], ["O", 0.1478, 0.5359, 0.7266], ["O", 0.4023, 0.8504, 0.9707], ["Y", 0.7874, 0.7919, 0.063], ["O", 0.2167, 0.8013, 0.1917], ["O", 0.3158, 0.3833, 0.2467], ["O", 0.0366, 0.1849, 0.9521], ["O", 0.7854, 0.6097, 0.1439], ["O", 0.9497, 0.1999, 0.2822], ["O", 0.2876, 0.3527, 0.6631], ["O", 0.7041, 0.5948, 0.4012], ["Al", 0.1016, 0.7218, 0.091], ["Al", 0.5129, 0.8064, 0.0609], ["Al", 0.0317, 0.3463, 0.9793], ["Y", 0.4109, 0.1605, 0.252], ["O", 0.7818, 0.2094, 0.7511], ["O", 0.015, 0.4074, 0.5968], ["O", 0.5609, 0.6325, 0.7794], ["O", 0.9704, 0.796, 0.133], ["O", 0.3798, 0.1701, 0.8575], ["O", 0.0388, 0.73, 0.7225], ["O", 0.8107, 0.9342, 0.2146], ["Al", 0.5973, 0.4722, 0.4357], ["Al", 0.4685, 0.8255, 0.3231], ["O", 0.6152, 0.1987, 0.9296], ["O", 0.2298, 0.7335, 0.8231], ["Al", 0.714, 0.1158, 0.8588], ["Y", 0.1067, 0.6116, 0.3643], ["Al", 0.3192, 0.0606, 0.7788], ["Y", 0.4873, 0.4467, 0.1051], ["Y", 0.9949, 0.8139, 0.553], ["Y", 0.0214, 0.9977, 0.018], ["O", 0.6101, 0.1195, 0.2534], ["O", 0.1774, 0.3794, 0.9369]]}, "run_times": ["r²SCAN and HSE06 on the channel's crystal in our DFT code (8 atoms): 9 s on 16 vCPUs (AMD EPYC).", "melt and quench of the insulator on the channel with PET-MAD, 10 runs (240 atoms): 453 to 1,575 s each on 16 vCPUs (AMD EPYC, Intel Xeon).", "r²SCAN relaxation of the stack in our DFT code, 10 runs (240 atoms): 89 to 199 s each on 16 vCPUs (Intel Xeon).", "melt, quench and vibrations of the glass with PET-MAD, on its energy's gradient, 6 runs (115 atoms): 2,266 to 3,329 s each on 4 vCPUs (AMD EPYC, Intel Xeon).", "r²SCAN relaxation of the glass in our DFT code, 6 runs (115 atoms): 130 to 375 s each on 16 vCPUs (Intel Xeon).", "levels of the glass in our DFT code, once with HSE06 and twice with dielectric-dependent PBE0, 6 runs (115 atoms): 246 to 623 s each on 16 vCPUs (Intel Xeon)."]}